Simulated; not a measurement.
{"formula": "CsMg4Mn6O15", "space_group": "Im-3m", "property": "magnetic moments under pressure", "method": {"name": "r²SCAN+U (U = 1.7 eV on Mn), from cells of slightly less and more volume with the shape and atoms relaxed, at 0 K", "program": "dft", "known_error": "In our tests of r²SCAN on three strongly magnetic metals, the net moment's fall with pressure was within 12% of the measured one in two of them, but three times too small in YFe₂, and in 29 crystals whose d ln m/d ln V was 1 or more, another meta-GGA found no magnetic order in half, and typically differed by a factor of two in the rest."}, "notes": ["The remaining notes are on the crystal's structure and ground state.", "r²SCAN+U can choose the wrong magnetic order, or give one to a crystal that really has none."], "caution": "The crystal's structure or ground state is in some doubt; see the notes after the results.", "values": {"log_moment_slope_with_log_volume": 0.32, "hydrostatic_bulk_modulus_GPa": 130}, "structure": {"cell": {"a": 8.319}, "sites": [["Cs", "2a", 0, 0, 0], ["Mg", "8c", 0.25, 0.25, 0.25], ["Mn", "12d", 0.25, 0, 0.5], ["O", "6b", 0, 0.5, 0.5], ["O", "24h", 0, 0.2707, 0.2707]], "relaxed_in": "r²SCAN+U (U = 1.7 eV on Mn)", "starting_structure": "a calculated one from the Materials Cloud three-dimensional crystals database, as copied in the data set Massive Atomic Diversity"}, "ground_state": {"method": "r²SCAN+U", "program": "dft", "energy_above_hull_meV_per_atom": 0, "magnetic_order": "ferromagnetic"}, "notes_on_the_results": {"notes": ["With 2% less and more volume (steps of 0.02 in ln V), and the shape and atoms relaxed, in the same magnetic order, the pressure changes by +2.71 and −2.48 GPa, which is a bulk modulus of 130 GPa.", "The integral of the spin density's size, which is 0.88 μB per atom, changes by −0.63% when squeezed and by +0.65% when stretched, so d ln m/d ln V is 0.32. The net moment doesn't change.", "The remaining notes are on the crystal's structure and ground state.", "The crystal comes out as a metal with its U, which suits insulators: a U favours moments, and an order of charges or orbitals that would open a gap can be missed."]}, "run_times": {"this_property": ["r²SCAN+U relaxation in a fixed cell, 3 runs (26 atoms, 5×5×5 k-mesh, spin-polarised, 3 steps): 18 to 21 s each on 16 vCPUs (Intel Xeon), summing to 59 s."]}}